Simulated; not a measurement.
{"formula": "CdIn2Te4", "space_group": "I-4", "property": "relaxed structure and ground state", "method": {"name": "vdW-DF2", "program": "VASP 6.6.1", "in_general": "The crystal is relaxed with density functional theory in VASP, a plane-wave PAW code, using vdW-DF2, a nonlocal van der Waals functional, with spin. DFT starts from a learned potential's guess (PET-MAD or PET-OMat) where that lies near the starting structure, and from the starting structure too where the guess goes far. A few collinear magnetic orders are tried wherever a moment survives, and the relaxation keeps the starting symmetry unless such an order lowers it. All this is at 0 K, for perfectly ordered crystals, without zero-point energy, spin–orbit coupling or a Hubbard U. VASP gives the energies, forces and stresses, and our own optimiser moves the atoms and the cell, with the stress corrected for the finite cutoff.", "caveats": ["Spin–orbit coupling, which is left out, may narrow or close this gap. In our tests on 257 tellurides, pooled over methods from PBE and r²SCAN to hybrids and G₀W₀, it took 0.2 eV off the gap in the median, and up to 0.6."]}, "structure": {"cell": {"a": 6.57, "c": 13.084}, "sites": [["Cd", "2a", 0, 0, 0], ["In", "2b", 0, 0, 0.5], ["In", "2c", 0, 0.5, 0.25], ["Te", "8g", 0.2239, 0.2718, 0.6371]], "relaxed_in": "vdW-DF2", "starting_structure": "a measured one from the Crystallography Open Database", "before_relaxation": {"space_group": "I-4", "cell": {"a": 6.205, "c": 12.401}, "sites": [["Cd", "2a", 0, 0, 0], ["In", "2b", 0, 0, 0.5], ["In", "2c", 0, 0.5, 0.25], ["Te", "8g", 0.24, 0.26, 0.63]]}}, "values": {"volume_Å3_per_atom": 40.34, "density_g_per_cm3": 5.01, "formation_energy_eV_per_atom": -0.387, "band_gap_eV": 0.44, "least_direct_gap_eV": 0.44, "magnetic_order": "none"}, "measured": ["Measured at an unlisted temperature: a = 6.205 Å and c = 12.401 Å (Hahn et al., Zeitschrift für anorganische und allgemeine Chemie 279, 241, 1955; COD 1537379). The relaxed volume is 18.3% larger. In the measured cell, the relaxed fractional coordinates put every atom within 0.16 Å of its measured place."], "notes_on_the_results": {"notes": ["Relaxed CdIn₂Te₄: space group I-4, 7 atoms in the primitive cell, 40.34 Å³ per atom, 5.01 g/cm³", "Neighbours: Cd has 4 Te at 2.96 Å [CdTe₄ tetrahedron, angles 105 to 112°]. In1 has 4 Te at 2.93 Å [InTe₄ tetrahedron, angles 104 to 112°]. In2 has 4 Te at 2.94 Å [InTe₄ tetrahedron, angles 105 to 120°]. Te has 2 In at 2.93 and 2.94 Å and 1 Cd at 2.96 Å.", "Formation energy: −0.387 eV per atom, from hcp Cd (space group P6_3/mmc), tetragonal In (space group I4/mmm) and trigonal Te (space group P3_121).", "Magnetism: no moments survive from a start with parallel spins.", "Band gap (vdW-DF2): 0.44 eV, direct, at Γ. Spin–orbit coupling, which is left out, may narrow or close this gap. In our tests on 257 tellurides, pooled over methods from PBE and r²SCAN to hybrids and G₀W₀, it took 0.2 eV off the gap in the median, and up to 0.6."]}, "run_times": {"this_calculation": ["VASP, vdW-DF2 single point, 2 runs (7 atoms): 45 s (128 k-points) and 64 s (16 k-points, spin-polarised, light settings) on 16 vCPUs.", "The learned potential PET-OMat, finite-difference Hessian to precondition DFT's relaxation, 2 runs (7 atoms): 5 s each on 4 vCPUs (AMD EPYC).", "VASP, vdW-DF2 relaxation, 2 runs (7 atoms): 78 s (75 k-points, 3 steps) and 2.9 min (32 k-points, 4 steps) on 16 vCPUs (AMD EPYC).", "VASP, vdW-DF2 single point with band energies (7 atoms, 75 k-points, bands at 83 k-points): 67 s on 16 vCPUs (AMD EPYC).", "Together these used 1.9 vCPU-hours."]}}